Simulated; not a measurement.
{"formula": "Pd8SnSi2", "space_group": "C2/m", "property": "Bader charges", "method": {"name": "r²SCAN, with Bader's analysis of the density", "program": "our DFT code", "known_error": "In our tests on over 100 crystals, our DFT code's and VASP's mean charges of an element differed by 0.01 e in the median, and by about 0.3 e at most, in perchlorates, where our DFT code's match a calculation with all the electrons."}, "notes": ["Sites are numbered by element in the order of the structure's list, and are given only where an element's atoms differ by 0.05 e or more.", "A Bader charge is not an oxidation state: in a salt it's usually smaller, and in an alloy it also counts how the atoms share the space.", "Our own script averages the atoms' charges, and gives any maximum of the density on a bond between two like atoms of a non-metal or metalloid to those atoms.", "Electrons between the atoms, as in an electride, count as an atom's unless the density has a maximum there.", "The values leave out spin–orbit coupling."], "structure": {"cell": {"a": 14.762, "b": 3.893, "c": 6.228, "beta": 110.69}, "sites": [["Pd", "4i", 0.096, 0, 0.4777], ["Pd", "4i", 0.1777, 0, 0.9548], ["Pd", "4i", 0.3025, 0, 0.6889], ["Pd", "4i", 0.4636, 0, 0.2511], ["Sn", "2a", 0, 0, 0], ["Si", "4i", 0.3113, 0, 0.3101]], "relaxed_in": "r²SCAN", "starting_structure": "a calculated one from the Alexandria database"}, "values": {"mean_charges_e": {"Pd": -0.33, "Sn": 0.74, "Si": 0.94}, "charges_of_unlike_sites_e": {"Pd1": -0.31, "Pd2": -0.37, "Pd3": -0.26, "Pd4": -0.38}, "mean_basin_volumes_Å3": {"Pd": 16.3, "Sn": 17.1, "Si": 9.9}}, "ground_state": {"method": "r²SCAN", "program": "our DFT code", "energy_above_hull_meV_per_atom": 39, "magnetic_order": "none"}, "run_times": {"this_property": ["Our DFT code, r²SCAN single point with Bader charges (11 atoms, 600 k-points): 22 s on 16 vCPUs (AMD EPYC)."]}}